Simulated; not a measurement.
{"series": "Selective deposition: TiI₄ [titanium tetraiodide], with no inhibitor, on two surfaces. The first is each member in turn, and the second is amorphous SiO₂ with 4.1 OH per nm²", "what_changes": "the first surface", "about": "These values are gathered from the members' own records, and the series may have further members that aren't given here. A pair of members is compared in the methods that have both. The methods disagree on it if two put it in opposite orders, each by more than any stated margin, and it's otherwise too close to tell if one is within that margin. Signs are counted likewise. A percentage is null where the mean size is within the margin. Agreement between methods doesn't show that they're right.", "quantities": [{"quantity": "log₁₀ of the precursor's uptake on the first surface over that on the second, at 250 °C", "methods_and_checks": ["Plane-wave PAW DFT, on periodic slabs. Learned potentials quenched any glass and proposed the poses and paths, and r²SCAN+rVV10 refined the lowest, so it gives the structures, bond lengths and charges. The other functionals' energies are single points on those structures, with hybrids only where the slab has a gap. A lower pose or path may exist, and only a few sorts of first reaction were searched. Rates are by transition-state theory, with the precursor at 10 Pa, and some vibrations only estimated. They can't exceed the collisions, so methods that reach that limit agree whatever their barriers. The precursor's uptake is how often an empty site gains it for at least a second. Where the bound molecule stays that long, every collision is assumed to count, less any that a calculated saddle before that state turns back. Otherwise it's the collisions times the chance of its likeliest reaction that leaves its central atom there. It has a range where a product can fall back or carry that atom off, or where the whole molecule, if it ignored its neighbours, would fill most sites but leaves within a second, as the further step that uses that state up takes a second or no time. Where r²SCAN+rVV10 has a by-product leave within that second, its calculated exit is the further step, and gives no range. A method that gives a member such a range has no value for it, so the tallies leave it out, and can overstate the agreement. An H that splits off on a metal is assumed not to return. rev-vdW-DF2 and optB88-vdW are close kin, so their agreement shows little. A star marks what is bound to the surface, and ·H a molecule or ligand that has taken up a hydrogen. This method's transition states missed our check against measurements: r²SCAN+rVV10 put 18 of 19, mostly of small molecules on silicon and metals, lower against the gas than experiments do, and was off by 0.38 eV on average (76% of their mean size, or 3.7 decades in a rate at 250 °C), and rev-vdW-DF2 by 0.30 eV (59%). A second check judged r²SCAN+rVV10's mean errors by pass marks that we fixed beforehand. Its measurements are mostly of small molecules, and its desorptions mostly of weakly bound ones, near 200 K. The 55 free-energy barriers to desorption from metals were 22% off, mostly too high, which passes, but is no better than guessing one value for all (rev-vdW-DF2 was 30% off, mostly too low, and misses). Without Au and Ag r²SCAN+rVV10's error is 32%, which would miss. The 31 on bare oxides and graphite were 18% off, which passes (rev-vdW-DF2 was 29% off, and misses). The 20 prefactors of desorption were 1.5 decades off, mostly too high, which only just passes, but is no better than guessing one value for all. The 16 free-energy barriers to a first reaction on metals were 26% off, mostly too low, which misses (rev-vdW-DF2 was 26% off, mostly too low, and misses). The 14 free-energy barriers to a layer's decomposition on metals were 51% off, mostly too high, which misses, and is no better than guessing one value for all (rev-vdW-DF2 was 50% off, and misses). The worst was four times too high, in a perfect layer that left its fragments no free site, and 3 more layers gave no value. The 10 chances that a precursor reacts at a collision were 4.2 decades off, too high in 8, which misses, and is no better than guessing one value for all (rev-vdW-DF2 was 4.0 decades off, too high in 8, and misses). About half of those references are our estimates from the dose that saturates a face, whereas the calculation is for its best site. The 12 chances that H₂ or CH₄ reacts at a collision with a metal were 1.6 decades off, too high in 12, which passes (rev-vdW-DF2 was 1.0 decades off, too high in 10, and passes). The 43 full layers' densities were 27% off, which misses. On metals the outcome was right for 42 of 43 molecules that react on heating, and 18 of 27 that leave whole, which misses. Another 5 of its slowest cases hadn't ended. No rate was checked for a precursor of Mo, Ru or Hf, on a native oxide, or for any precursor on a layer. Such calculations failed our test of whether they predict a measured selectivity. A kinetic rule, which we fixed beforehand, turned their energies into a call of growth on one surface, on the other, or with no selectivity. It was right for 22 of 50 published cases (44%), where always saying “no selectivity” is right for 25. Of the 25 selective cases it got 6 and had 3 backwards, and it called 9 of the other 25 selective. Where all the functionals agreed it was right for 19 of 38. On 24 further cases it got 11, as does that same guess. This tests the slabs, the energies and that rule together, and says nothing of any one energy's accuracy. The simpler comparisons of rates that are given here weren't tested themselves, and neither they nor the methods' agreement should be read as a forecast of whether or where a film grows. Each surface is one small, ideal patch, which is taken to stay as it is. A rate is that of the most reactive site that was found, however scarce, so a face with few such sites can seem as reactive as one with many. Steps, grain boundaries, dirt, later reactions, the precursor's decomposition in the gas and the growth of nuclei are left out, so a ratio of first steps' rates isn't a film's selectivity."], "members": [{"member": "Si(100)-(2×1), with one H on each dimer atom", "note": "By r²SCAN+rVV10, on H-terminated Si the precursor is taken up by reacting (Si–H* + TiI₄ → Si–TiI₃* + HI), at under 10^-10 s⁻¹, or at about 10^-8 s⁻¹ if the product of another path (Si–H* + TiI₄ → Si–I* + TiHI₃), which can fall back or desorb, is used up at once. On SiO₂ the precursor is taken up by reacting (O–H* + TiI₄ → O–TiI₃* + HI), at about 10^1 s⁻¹. On SiO₂ that reaction may have an easier way than the one that is given, so the rate may be too low. Its calculated uptake is at least tenfold faster on SiO₂ by all 4 methods. Its reaction on SiO₂ has these doubts. A path with a saddle 0.10 eV lower was passed over, for its poorer product or its other stages. Our H-terminated Si(100) is taken to keep all its H, but a dimer's loss of H₂ costs only 2.2 eV on average in r²SCAN+rVV10. So a hot face has some bare dimers, whose reactions are left out, and can outweigh those that are given."}, {"member": "bare Cu(111)", "note": "By r²SCAN+rVV10, on Cu(111) the precursor binds by 3.2 eV and stays, and is assumed to be taken up at every collision, which is an upper limit, as any barrier on its way in is left out. On SiO₂ the precursor is taken up by reacting (O–H* + TiI₄ → O–TiI₃* + HI), at about 10^1 s⁻¹. On SiO₂ that reaction may have an easier way than the one that is given, so the rate may be too low. Its calculated uptake is at least tenfold faster on Cu(111) by all 3 methods. It's over 1 s⁻¹ on both by all 3 methods. Its reaction on SiO₂ has these doubts. A path with a saddle 0.10 eV lower was passed over, for its poorer product or its other stages.", "r²SCAN+rVV10": 2.6, "rev-vdW-DF2": 3.2, "optB88-vdW": 1.1}, {"member": "bare TiN(100)", "note": "By r²SCAN+rVV10, on TiN(100) the precursor binds by 4.5 eV and stays, and is assumed to be taken up at every collision, which is an upper limit, as any barrier on its way in is left out. On SiO₂ the precursor is taken up by reacting (O–H* + TiI₄ → O–TiI₃* + HI), at about 10^1 s⁻¹. On SiO₂ that reaction may have an easier way than the one that is given, so the rate may be too low. Its calculated uptake is at least tenfold faster on TiN(100) by all 3 methods. It's over 1 s⁻¹ on both by all 3 methods. Its reaction on SiO₂ has these doubts. A path with a saddle 0.10 eV lower was passed over, for its poorer product or its other stages.", "r²SCAN+rVV10": 2.6, "rev-vdW-DF2": 3.2, "optB88-vdW": 1.1}]}, {"quantity": "the precursor's binding energy on the first clean surface less that on the second, in eV, which is negative where the first binds it more strongly", "methods_and_checks": ["Plane-wave PAW DFT, on periodic slabs. Learned potentials quenched any glass and proposed the poses and paths, and r²SCAN+rVV10 refined the lowest, so it gives the structures, bond lengths and charges. The other functionals' energies are single points on those structures, with hybrids only where the slab has a gap. A lower pose or path may exist, and only a few sorts of first reaction were searched. This method's transition states missed our check against measurements: r²SCAN+rVV10 put 18 of 19, mostly of small molecules on silicon and metals, lower against the gas than experiments do, and was off by 0.38 eV on average (76% of their mean size, or 3.7 decades in a rate at 250 °C), and rev-vdW-DF2 by 0.30 eV (59%). A second check judged r²SCAN+rVV10's mean errors by pass marks that we fixed beforehand. Its measurements are mostly of small molecules, and its desorptions mostly of weakly bound ones, near 200 K. The 55 free-energy barriers to desorption from metals were 22% off, mostly too high, which passes, but is no better than guessing one value for all (rev-vdW-DF2 was 30% off, mostly too low, and misses). Without Au and Ag r²SCAN+rVV10's error is 32%, which would miss. The 31 on bare oxides and graphite were 18% off, which passes (rev-vdW-DF2 was 29% off, and misses). The 20 prefactors of desorption were 1.5 decades off, mostly too high, which only just passes, but is no better than guessing one value for all. The 16 free-energy barriers to a first reaction on metals were 26% off, mostly too low, which misses (rev-vdW-DF2 was 26% off, mostly too low, and misses). The 14 free-energy barriers to a layer's decomposition on metals were 51% off, mostly too high, which misses, and is no better than guessing one value for all (rev-vdW-DF2 was 50% off, and misses). The worst was four times too high, in a perfect layer that left its fragments no free site, and 3 more layers gave no value. The 10 chances that a precursor reacts at a collision were 4.2 decades off, too high in 8, which misses, and is no better than guessing one value for all (rev-vdW-DF2 was 4.0 decades off, too high in 8, and misses). About half of those references are our estimates from the dose that saturates a face, whereas the calculation is for its best site. The 12 chances that H₂ or CH₄ reacts at a collision with a metal were 1.6 decades off, too high in 12, which passes (rev-vdW-DF2 was 1.0 decades off, too high in 10, and passes). The 43 full layers' densities were 27% off, which misses. On metals the outcome was right for 42 of 43 molecules that react on heating, and 18 of 27 that leave whole, which misses. Another 5 of its slowest cases hadn't ended. No rate was checked for a precursor of Mo, Ru or Hf, on a native oxide, or for any precursor on a layer. These are calculated steps on ideal slabs, and no forecast of whether or where a film grows, even where the methods agree. A rule that we built on such steps called 22 of 50 published cases of selective deposition rightly (44%), where always saying “no selectivity” gets 25."], "members": [{"member": "Si(100)-(2×1), with one H on each dimer atom", "note": "Our H-terminated Si(100) is taken to keep all its H, but a dimer's loss of H₂ costs only 2.2 eV on average in r²SCAN+rVV10. So a hot face has some bare dimers, whose reactions are left out, and can outweigh those that are given.", "r²SCAN+rVV10": 0.33, "rev-vdW-DF2": 0.11, "optB88-vdW": 0.2, "HSE06-D3(BJ)": 0.26}, {"member": "bare Cu(111)", "r²SCAN+rVV10": -2.45, "rev-vdW-DF2": -1.7, "optB88-vdW": -1.38}, {"member": "bare TiN(100)", "r²SCAN+rVV10": -3.71, "rev-vdW-DF2": -3.28, "optB88-vdW": -3.19}]}]}